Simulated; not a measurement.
{"formula": "YNiAl2", "space_group": "Cmcm", "property": "relaxed structure and ground state", "method": {"name": "vdW-DF-cx", "program": "VASP 6.6.1", "in_general": "The crystal is relaxed with density functional theory in VASP, a plane-wave PAW code, using vdW-DF-cx, a nonlocal van der Waals functional, with spin. DFT starts from a learned potential's guess (PET-MAD or PET-OMat) where that lies near the starting structure, and from the starting structure too where the guess goes far. A few collinear magnetic orders are tried wherever a moment survives, and the relaxation keeps the starting symmetry unless such an order lowers it. All this is at 0 K, for perfectly ordered crystals, without zero-point energy, spin–orbit coupling or a Hubbard U. VASP gives the energies, forces and stresses, and our own optimiser moves the atoms and the cell, with the stress corrected for the finite cutoff."}, "structure": {"cell": {"a": 4.032, "b": 10.164, "c": 6.827}, "sites": [["Y", "4c", 0, 0.0619, 0.25], ["Ni", "4c", 0, 0.7846, 0.25], ["Al", "8f", 0, 0.3435, 0.0543]], "relaxed_in": "vdW-DF-cx", "starting_structure": "a calculated one from the Materials Project", "before_relaxation": {"space_group": "Cmcm", "cell": {"a": 4.018, "b": 10.292, "c": 6.85}, "sites": [["Y", "4c", 0, 0.0592, 0.25], ["Ni", "4c", 0, 0.7838, 0.25], ["Al", "8f", 0, 0.3381, 0.0557]]}}, "values": {"volume_Å3_per_atom": 17.49, "density_g_per_cm3": 4.79, "formation_energy_eV_per_atom": -0.665, "band_gap_eV": 0.0, "magnetic_order": "none"}, "notes_on_the_results": {"notes": ["Relaxed YNiAl₂: space group Cmcm, 8 atoms in the primitive cell, 17.49 Å³ per atom, 4.79 g/cm³", "Neighbours: Y has 3 Ni (1 at 2.82 and 2 at 3.03 Å), 10 Al (4 at 3.05, 2 at 3.16 and 4 at 3.28 Å) and 2 Y at 3.64 Å. Ni has 6 Al (2 at 2.45 and 4 at 2.49 Å) and 3 Y (1 at 2.82 and 2 at 3.03 Å). Al has 3 Ni (1 at 2.45 and 2 at 2.49 Å), 3 Al (1 at 2.67 and 2 at 2.87 Å) and 5 Y (2 at 3.05, 1 at 3.16 and 2 at 3.28 Å) [1 more Al at 3.27 Å].", "Formation energy: −0.665 eV per atom, from hcp Y (space group P6_3/mmc), ferromagnetic fcc Ni (space group Fm-3m) and fcc Al (space group Fm-3m).", "Magnetism: no moments. No lower state came from starting with parallel or opposed spins.", "Band gap (vdW-DF-cx): none, so it is a metal. The density of states at the Fermi level, averaged over about 0.1 eV, is 0.43 per eV per atom."]}, "run_times": {"this_calculation": ["VASP, vdW-DF-cx single point, 7 runs (8 atoms): from 74 s (45 k-points, spin-polarised, light settings) to 9.1 min (192 k-points, spin-polarised, light settings) on 16 vCPUs, summing to 23 min.", "VASP, vdW-DF-cx single point, 4 runs (16 atoms, 96 k-points, spin-polarised, light settings): 3.4 to 46 min each on 32 vCPUs, summing to 62 min.", "The learned potential PET-OMat, finite-difference Hessian to precondition DFT's relaxation, 2 runs (8 atoms): 8 to 9 s each on 4 vCPUs (AMD EPYC).", "VASP, vdW-DF-cx relaxation, 2 runs (8 atoms, 5 steps): 6.3 min (144 k-points) and 7.5 min (320 k-points) on 16 vCPUs (AMD EPYC).", "VASP, vdW-DF-cx single point with band energies (8 atoms, 320 k-points, bands at 160 k-points): 3.8 min on 16 vCPUs (Intel Xeon).", "Together these used 44 vCPU-hours."]}}